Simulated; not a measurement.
{"reaction": "InF3(SMe2) → InF3 + Me2S", "what": "Loss of SMe2 from (dimethyl sulfide)trifluoroindium as a neutral molecule, in the gas", "ligands": {"SMe2": "dimethyl sulfide"}, "about": "Each species is calculated as one uncharged molecule in vacuum, in its lowest form found, whatever its form in a real solid, liquid or vapour. Molecules are chosen to fill series, and some have never been made.", "series": ["Loss of SMe2 from MF3(SMe2) as a neutral molecule, in the gas", "Loss of L from InF3L as a neutral molecule, in the gas", "Loss of SMe2 from In(SMe2)Z3 as a neutral molecule, in the gas"], "method": {"program": "The DFT code, in Gaussian basis sets, with all electrons and scalar relativity (X2C).", "structures": "Shapes, conformers and spins were searched with the learned potential OrbMol-v2. The lowest few of each spin were then relaxed in PBE0-D3(BJ), which also gave the harmonic vibrations. That used x2c-TZVPPall on C and H, and the energies' basis on other atoms.", "energies": "Single points on those structures, each with a search for lower electronic states, in x2c-TZVPPall (quadruple zeta from K on) with added diffuse functions, and with no counterpoise correction. Open shells are unrestricted, and so is a singlet where that lowers it. Each species has the spin that is lowest in ωB97M-V, which is the main method. ωB97M(2) is a double hybrid.", "CCSD(T)": "On restricted Hartree–Fock orbitals, in x2c-TZVPPall, plus MP2's change on going to x2c-QZVPPall with added diffuse functions. Hf to Hg instead have cc-pwCVTZ-PP and cc-pwCVQZ-PP, with core potentials. The valence is correlated, with any shells just under it, and the rest is frozen. It isn't extrapolated to a complete basis.", "thermal_terms": "An ideal gas at 1 bar, of rigid rotors with PBE0-D3(BJ)'s unscaled harmonic vibrations. The entropy of modes under about 100 cm⁻¹ is damped by Grimme's formula. Only one conformer counts, so entropies and free energies of floppy molecules are rough. All the methods share these terms, and the spin–orbit shift.", "charges_and_bond_orders": "Intrinsic charges and spin populations come from the DFT code's own form of intrinsic atomic orbitals, and bond orders are Wiberg–Mayer indices in similar orbitals.", "spin_orbit_coupling": "Its shift is that of self-consistent two-component PBE0, in a triple-zeta basis with spin–orbit core potentials on heavy atoms. A light degenerate radical has its first-order lowering instead, and a free F, Cl or Br atom has its hydride's shift plus that lowering (an atom's from the DFT code's built-in PBE atom)."}, "check_against_measurements": "On 25 measured binding enthalpies of neutral ligands (mostly CO on transition metals, and amines and ethers on group 13), ωB97M-V is off by a mean of 13 kJ/mol (12%), and misses the marks that were set beforehand. Its changes between like molecules are 52% off, and 23 of the 27 clear ones have the right sign. The other methods' mean errors are PBE0-D3(BJ) 14% (a miss), r²SCAN-D4 17% (a miss), ωB97M(2) 27% (a miss), CCSD(T) 9.9% on 18. CCSD(T)'s leaves out 2 cases with a free Cu atom or opposed spins, withheld by a rule made after this check showed that such values can be far off.", "check_of_the_search": "Of 139 random reactions that were searched again, with 2.5 times the effort and other random starts, 0 of 263 species and 2 of 32 saddles came out over 4 kJ/mol lower. The largest fall in a barrier was 41 kJ/mol (13%). The reaction enthalpies moved by a mean of 0.1 kJ/mol (0.04%). That leaves out 1 whose repeat hadn't ended.", "products_less_reactants": {"enthalpy_at_298_K_kJ_per_mol": {"ωB97M-V": 123.7, "PBE0-D3(BJ)": 125.5, "r²SCAN-D4": 129.4, "ωB97M(2)": 125.1, "CCSD(T)": 124.3}, "agreement": "The 5 values agree on its sign. They span 6 kJ/mol, or 5% of ωB97M-V's.", "its_parts_kJ_per_mol": {"ωB97M-V electronic energy": 130.2, "spin–orbit shift": 0.0, "PBE0-D3(BJ) zero-point energy": -5.3, "heating to 298 K": -1.1}, "PBE0-D3(BJ)_entropy_at_298_K_J_per_mol_K": 145, "ωB97M-V_Gibbs_energy_at_1_bar_kJ_per_mol": {"298 K": 81, "500 K": 49, "700 K": 19}, "D3(BJ)_dispersion's_part_of_PBE0's_value_kJ_per_mol": 12.2}, "the_broken_bond_in_PBE0-D3(BJ)": {"ligand": "SMe2", "distances_Å": {"In–S": 2.594}, "bond_order": 0.5, "relaxed_force_constant_N_per_m": 86, "ligand's_intrinsic_charge_e": 0.35, "ligand's_Bader_charge_e": 0.23, "electronic_energy_to_part_the_unrelaxed_fragments_kJ_per_mol": 153, "their_relaxation_afterwards_kJ_per_mol": {"the rest": -19, "the ligand": -2}}, "ceilings_on_the_rate": {"method": "A rough ceiling, as no path was searched: the equilibrium constant, times the rate at which the two products would rejoin if every collision of hard spheres 5 Å across did so, and at most kT/h. A barrier to rejoining, a change of spin or the need to line up makes the real rate lower, perhaps by powers of ten. It's the forward rate alone, in the high-pressure limit, so a small molecule at a reactor's pressure can be far slower, and a surface far faster. The rates aren't checked against measurements, and an error of 10 kJ/mol changes one 8-fold at 300 °C. The methods share their entropies, whose error can be tenfold too, and isn't in the spread.", "200 °C": {"log10_of_the_rate_per_s": {"ωB97M-V": 3.9, "PBE0-D3(BJ)": 3.7, "r²SCAN-D4": 3.2, "ωB97M(2)": 3.7, "CCSD(T)": 3.8}, "spread_across_methods_in_powers_of_ten": 0.6, "in_ωB97M-V": {"set_by": "the products' parting", "ΔH_kJ_per_mol": 121, "log10_of_the_prefactor_of_exp(−ΔH/RT)_per_s": 17.2}}, "300 °C": {"log10_of_the_rate_per_s": {"ωB97M-V": 6.2, "PBE0-D3(BJ)": 6.1, "r²SCAN-D4": 5.7, "ωB97M(2)": 6.1, "CCSD(T)": 6.2}, "spread_across_methods_in_powers_of_ten": 0.5, "in_ωB97M-V": {"set_by": "the products' parting", "ΔH_kJ_per_mol": 119, "log10_of_the_prefactor_of_exp(−ΔH/RT)_per_s": 17.1}}, "400 °C": {"log10_of_the_rate_per_s": {"ωB97M-V": 7.9, "PBE0-D3(BJ)": 7.8, "r²SCAN-D4": 7.5, "ωB97M(2)": 7.8, "CCSD(T)": 7.9}, "spread_across_methods_in_powers_of_ten": 0.4, "in_ωB97M-V": {"set_by": "the products' parting", "ΔH_kJ_per_mol": 118, "log10_of_the_prefactor_of_exp(−ΔH/RT)_per_s": 17.0}}}, "species": [{"species": "InF3(SMe2)", "name": "(dimethyl sulfide)trifluoroindium", "formula": "C2H6F3InS", "spin": "singlet", "starts_relaxed": {"by the learned potential": 32, "by DFT, until clearly higher": 2}, "in_PBE0-D3(BJ)": {"bonds_to_the_centre": [{"ligand": "F", "count": 1, "distances_Å": {"In–F": 1.964}, "bond_order": 0.57, "relaxed_force_constant_N_per_m": 291, "ligand's_intrinsic_charge_e": -0.63}, {"ligand": "F", "count": 2, "distances_Å": {"In–F": 1.95}, "bond_order": 0.6, "relaxed_force_constant_N_per_m": 303, "ligand's_intrinsic_charge_e": -0.62}, {"ligand": "SMe2", "count": 1, "distances_Å": {"In–S": 2.594}, "bond_order": 0.5, "relaxed_force_constant_N_per_m": 86, "ligand's_intrinsic_charge_e": 0.35}], "angles_degrees": {"F–In–F": [114, 116, 121], "F–In–S": [92, 98, 108]}, "centre's_charge_e": {"intrinsic": 1.5, "Bader": 1.98}, "dipole_moment_D": 6.47, "highest_filled_level_eV": -8.76, "orbital_gap_eV": 6.94, "zero_point_energy_kJ_per_mol": 217.6, "entropy_at_298_K_J_per_mol_K": 447, "strongest_harmonic_infrared_bands_[cm⁻¹,km/mol]": [[120, 38], [160, 71], [557, 31], [580, 87], [602, 98]], "atoms_Å": "In 0.000 0.000 0.000; F 1.036 1.497 -0.737; F -1.667 -0.361 -0.944; F 0.140 -0.282 1.916; C 1.132 -1.185 -2.850; S 1.494 -1.761 -1.180; C 3.103 -1.002 -0.897; H 1.267 -0.106 -2.908; H 0.092 -1.438 -3.052; H 1.786 -1.700 -3.551; H 3.823 -1.442 -1.585; H 3.390 -1.233 0.127; H 3.033 0.077 -1.032"}}, {"species": "InF3", "name": "indium trifluoride", "formula": "F3In", "spin": "singlet", "starts_relaxed": {"by the learned potential": 16, "by DFT, until clearly higher": 3}, "in_PBE0-D3(BJ)": {"bonds_to_the_centre": [{"ligand": "F", "count": 3, "distances_Å": {"In–F": 1.919}, "bond_order": 0.68, "relaxed_force_constant_N_per_m": 374, "ligand's_intrinsic_charge_e": -0.58}], "angles_degrees": {"F–In–F": [120]}, "centre's_charge_e": {"intrinsic": 1.74, "Bader": 2.08}, "dipole_moment_D": 0.02, "highest_filled_level_eV": -11.18, "orbital_gap_eV": 7.74, "zero_point_energy_kJ_per_mol": 13.5, "entropy_at_298_K_J_per_mol_K": 309, "strongest_harmonic_infrared_bands_[cm⁻¹,km/mol]": [[123, 62], [143, 54], [636, 203]], "atoms_Å": "In 0.000 0.000 0.000; F 0.510 -1.172 -1.431; F -0.026 1.899 -0.272; F -0.483 -0.725 1.710"}}, {"species": "Me2S", "name": "dimethyl sulfide", "formula": "C2H6S", "smiles": "CSC", "spin": "singlet"}], "run_times": ["search over shapes, conformers and spins, with the learned potential OrbMol-v2, 3 runs (4 to 13 atoms): 14 to 104 s each on 4 vCPUs (AMD EPYC).", "PBE0-D3(BJ) relaxations and vibrations, in the DFT code (13 atoms): 167 s on 8 vCPUs (AMD EPYC).", "single points in four functionals, with PBE0's charges and bond orders, in the DFT code (13 atoms): 94 s on 8 vCPUs (AMD EPYC).", "PBE0-D3(BJ) relaxations and vibrations, in the DFT code, 2 runs (4 to 9 atoms): 12 to 76 s each on 4 vCPUs (AMD EPYC).", "single points in four functionals, with PBE0's charges and bond orders, in the DFT code, 2 runs (4 to 9 atoms): 29 to 35 s each on 4 vCPUs (AMD EPYC).", "PBE0 single points without and with spin–orbit coupling, in the DFT code, 3 runs (4 to 13 atoms): 4 to 13 s each on 4 vCPUs (AMD EPYC).", "CCSD(T) in a triple-zeta basis, and MP2 in a quadruple-zeta one, in the DFT code (13 atoms): 176 s on 16 vCPUs (AMD EPYC).", "CCSD(T) in a triple-zeta basis, and MP2 in a quadruple-zeta one, in the DFT code, 2 runs (4 to 9 atoms): 10 to 13 s each on 8 vCPUs (AMD EPYC).", "PBE0-D3(BJ) single points of the two unrelaxed fragments, in the DFT code (4 atoms): 6 s on 4 vCPUs (AMD EPYC)."]}